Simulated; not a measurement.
{"material": "amorphous Ga₀.₉Sc₀.₁O₀.₉₁N₀.₃₉ on 4H-SiC", "family": "amorphous insulators on GaN and silicon carbide", "design": {"channel": "4H-SiC", "host": "Ga", "guest": "Sc", "share": 0.1, "nitrogen": 0.3}, "what": "one cell of amorphous Ga₀.₉Sc₀.₁O₀.₉₁N₀.₃₉", "formula": "Ga50Sc6N22O51", "method": "Quenched from the melt with the learned potential PET-MAD, which also gave the vibrations, and relaxed with its cell in r²SCAN (our DFT code). The gap with vibrations is from one snapshot, so its difference from the gap at rest is noisy. A gap is at Γ. It passes over one filled level for every 20 anions, and up to as many empty ones that are spread over fewer than ten atoms. The optical permittivity is from r²SCAN in VASP.", "check_against_measurements": {"summary": "Barriers for holes were compared with 18 photoemission values from three groups, mostly of simple oxides on GaN. A change of insulator within one group's values was 0.63 eV off, against 1.03 eV for predicting no change, but among the metal oxides alone it was hardly better than predicting no change. Barriers for electrons failed the same check (1.6 eV off, no better than no change), and oxynitrides, the interface's own dipole and the other properties are unchecked.", "properties": {"barrier for holes": {"bar": "missed, with an error in a change of 0.63 eV, where 0.5 was allowed and predicting no change gives 1.03", "least_change_taken_as_resolved": "0.65 eV"}}, "failed": {"barrier for electrons": "an error in a change of 1.63 eV, against a bar of 0.50 and 1.60 for predicting no change"}}, "known_limit": "Against 12 measured cases on GaN and SiC, ten of this method's conduction edges were within about 0.8 eV, as often high as low. MgO's was about 3 eV too low, and that of an oxide of Al and Ti 1.5 eV too high. So a change in the barrier for electrons between insulators was no better than predicting none.", "caveats": ["By our own rule, a cell is partly crystallised if its cations' strongest Bragg peak is over half a perfect crystal's. Glassy ones have 0.15 to 0.4 of it, and some lie between.", "The hybrid's gaps of these glasses can miss those of real films by about 2 eV either way. Silica's is 9.9 eV against a measured 8.9 (Afanas'ev and Stesmans, 2000), and MgO's barriers on GaN are 2.3 eV for holes and 0.1 for electrons, against a measured 1.2 and 2.8 (Supardan and colleagues, 2019)."], "quench_ps": 14.7, "partly_crystallised": false, "density_g_cm3": 4.877, "optical_permittivity_zz": 4.077, "gap_ev": {"r2scan": 2.132, "hse06": 3.053, "dielectric_dependent_pbe0": 3.738, "dielectric_dependent_pbe0_with_vibrations": 3.469}, "cations": {"Ga": {"anions_around": 4.16, "median_bond_angstrom": 1.904}, "Sc": {"anions_around": 5.833, "median_bond_angstrom": 2.151}}, "largest_force_left_ev_angstrom": 0.04, "structure_from_learned_potential": {"lattice_angstrom": [[11.855, 0.0, 0.0], [0.0, 11.855, 0.0], [0.0, 0.0, 11.855]], "sites_fractional": [["N", 0.4637, 0.0223, 0.1598], ["Ga", 0.3617, 0.7321, 0.4095], ["Ga", 0.4275, 0.0578, 0.3121], ["O", 0.9839, 0.0914, 0.0268], ["O", 0.2064, 0.7321, 0.4082], ["Ga", 0.6861, 0.0131, 0.8629], ["Ga", 0.7989, 0.1499, 0.6593], ["Ga", 0.1482, 0.6396, 0.5285], ["N", 0.2108, 0.9047, 0.0976], ["O", 0.7952, 0.8005, 0.5119], ["O", 0.159, 0.7405, 0.6546], ["Ga", 0.0703, 0.0461, 0.5497], ["O", 0.7338, 0.0348, 0.5715], ["O", 0.6248, 0.4215, 0.3164], ["O", 0.4934, 0.5589, 0.1657], ["N", 0.3818, 0.8189, 0.5494], ["N", 0.1561, 0.1292, 0.9073], ["Ga", 0.5506, 0.8425, 0.2819], ["Ga", 0.208, 0.3574, 0.4714], ["N", 0.79, 0.9218, 0.7694], ["Ga", 0.7399, 0.6902, 0.4151], ["N", 0.7022, 0.1518, 0.1522], ["N", 0.9964, 0.9191, 0.6013], ["O", 0.4012, 0.2723, 0.9423], ["O", 0.3221, 0.4165, 0.0861], ["Ga", 0.4975, 0.2416, 0.4805], ["Sc", 0.7245, 0.3698, 0.4586], ["O", 0.8754, 0.8044, 0.9758], ["O", 0.1152, 0.6927, 0.9259], ["Ga", 0.5793, 0.4358, 0.6879], ["O", 0.4818, 0.5566, 0.9297], ["O", 0.6944, 0.6777, 0.9868], ["O", 0.7986, 0.0114, 0.3374], ["Ga", 0.608, 0.2669, 0.2606], ["O", 0.0798, 0.3071, 0.555], ["N", 0.2037, 0.0346, 0.6366], ["Ga", 0.7311, 0.8825, 0.6287], ["N", 0.1996, 0.2999, 0.3283], ["O", 0.374, 0.1054, 0.7943], ["Ga", 0.7205, 0.3192, 0.8542], ["Ga", 0.9191, 0.9486, 0.0098], ["O", 0.4399, 0.2145, 0.3245], ["Ga", 0.541, 0.5512, 0.312], ["Ga", 0.3919, 0.5725, 0.8062], ["O", 0.7068, 0.1648, 0.7833], ["O", 0.9481, 0.1152, 0.7362], ["N", 0.8718, 0.2778, 0.9299], ["Ga", 0.4958, 0.194, 0.8369], ["Ga", 0.9112, 0.5264, 0.4858], ["Ga", 0.0061, 0.1919, 0.8662], ["O", 0.2581, 0.878, 0.7927], ["Ga", 0.7629, 0.7873, 0.8654], ["Sc", 0.3214, 0.2904, 0.202], ["Ga", 0.7413, 0.9966, 0.1886], ["O", 0.8372, 0.7144, 0.2978], ["Ga", 0.9386, 0.9553, 0.7403], ["O", 0.8724, 0.5293, 0.8895], ["O", 0.4157, 0.5781, 0.4134], ["Ga", 0.327, 0.143, 0.6449], ["O", 0.9373, 0.5067, 0.6417], ["O", 0.7558, 0.5518, 0.4835], ["N", 0.5497, 0.9678, 0.3869], ["N", 0.8471, 0.274, 0.5771], ["Ga", 0.1616, 0.1475, 0.3112], ["O", 0.2737, 0.2817, 0.7214], ["Ga", 0.3701, 0.9138, 0.1046], ["O", 0.8845, 0.9254, 0.1643], ["Ga", 0.7521, 0.5333, 0.9961], ["Ga", 0.6815, 0.064, 0.4255], ["N", 0.0693, 0.4563, 0.0366], ["Ga", 0.8183, 0.1758, 0.0399], ["Ga", 0.2787, 0.2199, 0.8699], ["O", 0.7592, 0.6922, 0.7413], ["O", 0.5132, 0.2803, 0.1338], ["Sc", 0.8063, 0.7497, 0.13], ["O", 0.9051, 0.3959, 0.3989], ["N", 0.4528, 0.1088, 0.5605], ["O", 0.233, 0.1627, 0.147], ["O", 0.0472, 0.9172, 0.8473], ["N", 0.0002, 0.6554, 0.4627], ["O", 0.0205, 0.8655, 0.3661], ["N", 0.3928, 0.7932, 0.2643], ["O", 0.6701, 0.4042, 0.985], ["O", 0.2549, 0.6362, 0.0898], ["O", 0.2743, 0.0202, 0.3489], ["Ga", 0.254, 0.8714, 0.6306], ["Ga", 0.1869, 0.415, 0.7224], ["N", 0.0318, 0.7103, 0.1602], ["Ga", 0.1798, 0.0122, 0.8025], ["Ga", 0.3919, 0.6738, 0.1506], ["Ga", 0.9609, 0.2587, 0.457], ["O", 0.7858, 0.0298, 0.9822], ["O", 0.7277, 0.4361, 0.74], ["O", 0.084, 0.0289, 0.2277], ["Ga", 0.9537, 0.8076, 0.5086], ["Ga", 0.9621, 0.348, 0.6615], ["O", 0.2576, 0.5005, 0.8431], ["O", 0.5578, 0.3299, 0.8026], ["O", 0.5997, 0.6975, 0.3515], ["O", 0.4317, 0.7853, 0.0438], ["O", 0.6229, 0.8672, 0.8918], ["Sc", 0.5353, 0.7309, 0.9318], ["O", 0.4271, 0.7279, 0.7962], ["Sc", 0.4841, 0.4127, 0.0203], ["Sc", 0.1907, 0.8892, 0.2872], ["Ga", 0.8262, 0.5576, 0.7416], ["Ga", 0.1527, 0.7565, 0.0624], ["O", 0.3676, 0.3409, 0.511], ["N", 0.652, 0.216, 0.4051], ["Ga", 0.3818, 0.4928, 0.5441], ["N", 0.023, 0.1167, 0.4155], ["Ga", 0.9522, 0.9999, 0.3103], ["O", 0.6682, 0.8573, 0.179], ["Ga", 0.1342, 0.7797, 0.8082], ["Ga", 0.1425, 0.0619, 0.0706], ["Ga", 0.9944, 0.7132, 0.3099], ["Ga", 0.2176, 0.502, 0.01], ["N", 0.2168, 0.4984, 0.5724], ["N", 0.4716, 0.5561, 0.6628], ["O", 0.581, 0.8493, 0.621], ["O", 0.5691, 0.0991, 0.9329], ["O", 0.5835, 0.3646, 0.5536], ["Ga", 0.48, 0.7311, 0.6513], ["N", 0.0503, 0.3495, 0.793], ["Ga", 0.9928, 0.5697, 0.1034], ["O", 0.8389, 0.5708, 0.1193], ["Ga", 0.4844, 0.9531, 0.5348], ["Ga", 0.5499, 0.1287, 0.0841], ["Ga", 0.9745, 0.412, 0.9208]]}, "structure_after_r2scan": {"lattice_angstrom": [[12.122, -0.006, -0.05], [-0.006, 11.365, 0.107], [-0.05, 0.107, 12.061]], "sites_fractional": [["N", 0.4641, 0.0208, 0.1658], ["Ga", 0.3609, 0.7357, 0.4105], ["Ga", 0.4266, 0.0598, 0.3147], ["O", 1.0, 0.0787, 0.0149], ["O", 0.2081, 0.7403, 0.408], ["Ga", 0.6957, 0.0189, 0.8648], ["Ga", 0.8075, 0.1372, 0.6592], ["Ga", 0.1474, 0.6445, 0.5259], ["N", 0.2126, 0.9045, 0.105], ["O", 0.7967, 0.7971, 0.5113], ["O", 0.164, 0.7398, 0.6543], ["Ga", 0.0761, 0.0481, 0.5484], ["O", 0.7349, 0.0245, 0.5745], ["O", 0.6327, 0.4253, 0.3143], ["O", 0.4841, 0.5466, 0.174], ["N", 0.3843, 0.8171, 0.5502], ["N", 0.164, 0.1311, 0.9061], ["Ga", 0.55, 0.844, 0.2807], ["Ga", 0.205, 0.357, 0.4734], ["N", 0.799, 0.9214, 0.7737], ["Ga", 0.7391, 0.6895, 0.4131], ["N", 0.6941, 0.1619, 0.1565], ["N", 0.9917, 0.9232, 0.5975], ["O", 0.4047, 0.2789, 0.938], ["O", 0.3147, 0.418, 0.0767], ["Ga", 0.498, 0.2402, 0.4805], ["Sc", 0.7248, 0.3671, 0.4601], ["O", 0.8697, 0.8052, 0.9826], ["O", 0.1318, 0.6861, 0.9321], ["Ga", 0.5775, 0.4352, 0.678], ["O", 0.4843, 0.5562, 0.9294], ["O", 0.6912, 0.6732, 0.9825], ["O", 0.7999, 0.019, 0.3389], ["Ga", 0.6058, 0.2684, 0.2643], ["O", 0.0774, 0.3049, 0.5533], ["N", 0.2067, 0.039, 0.6357], ["Ga", 0.7353, 0.8642, 0.6395], ["N", 0.1998, 0.3105, 0.3288], ["O", 0.3744, 0.106, 0.7943], ["Ga", 0.7176, 0.3159, 0.8398], ["Ga", 0.9096, 0.954, 0.0201], ["O", 0.4385, 0.2223, 0.3288], ["Ga", 0.5371, 0.5481, 0.3176], ["Ga", 0.3949, 0.5703, 0.8077], ["O", 0.7161, 0.1609, 0.7785], ["O", 0.9536, 0.1145, 0.7429], ["N", 0.8725, 0.2795, 0.9263], ["Ga", 0.4929, 0.1926, 0.8401], ["Ga", 0.9108, 0.5251, 0.4873], ["Ga", 0.0066, 0.1834, 0.8769], ["O", 0.2679, 0.8764, 0.7915], ["Ga", 0.7624, 0.7849, 0.8697], ["Sc", 0.319, 0.2986, 0.2047], ["Ga", 0.7407, 0.003, 0.1944], ["O", 0.8347, 0.7049, 0.2962], ["Ga", 0.9463, 0.9473, 0.7406], ["O", 0.8669, 0.5353, 0.8794], ["O", 0.4149, 0.575, 0.4164], ["Ga", 0.3311, 0.1507, 0.6444], ["O", 0.9356, 0.5083, 0.641], ["O", 0.758, 0.5499, 0.4895], ["N", 0.549, 0.9665, 0.3888], ["N", 0.8511, 0.269, 0.5774], ["Ga", 0.1584, 0.154, 0.3066], ["O", 0.2744, 0.2891, 0.7227], ["Ga", 0.3683, 0.9077, 0.1181], ["O", 0.8794, 0.9298, 0.1701], ["Ga", 0.7535, 0.5247, 0.9879], ["Ga", 0.6838, 0.0573, 0.4313], ["N", 0.0664, 0.4546, 0.0293], ["Ga", 0.7886, 0.2036, 0.0367], ["Ga", 0.2817, 0.2261, 0.8683], ["O", 0.7527, 0.6986, 0.7363], ["O", 0.5064, 0.2834, 0.1402], ["Sc", 0.8009, 0.7447, 0.1323], ["O", 0.9016, 0.3957, 0.3961], ["N", 0.4551, 0.1073, 0.5665], ["O", 0.2322, 0.1688, 0.148], ["O", 0.0605, 0.9062, 0.8354], ["N", 0.0026, 0.6541, 0.4595], ["O", 0.016, 0.8654, 0.3633], ["N", 0.396, 0.7909, 0.2644], ["O", 0.6732, 0.3877, 0.9772], ["O", 0.2488, 0.6337, 0.1051], ["O", 0.2739, 0.022, 0.3462], ["Ga", 0.2625, 0.873, 0.6327], ["Ga", 0.1842, 0.422, 0.7218], ["N", 0.0259, 0.7078, 0.1602], ["Ga", 0.1838, 0.0132, 0.7999], ["Ga", 0.3871, 0.6675, 0.1545], ["Ga", 0.9593, 0.2573, 0.4574], ["O", 0.7841, 0.0435, 0.9898], ["O", 0.7237, 0.4372, 0.7286], ["O", 0.0806, 0.034, 0.2248], ["Ga", 0.9509, 0.8102, 0.5041], ["Ga", 0.9663, 0.3411, 0.6626], ["O", 0.2576, 0.5068, 0.8407], ["O", 0.561, 0.3208, 0.7853], ["O", 0.6015, 0.6952, 0.3509], ["O", 0.4302, 0.7811, 0.0465], ["O", 0.6269, 0.8732, 0.8902], ["Sc", 0.5327, 0.7366, 0.9323], ["O", 0.4346, 0.7316, 0.7953], ["Sc", 0.4748, 0.4156, 0.0287], ["Sc", 0.1833, 0.8921, 0.2893], ["Ga", 0.8229, 0.5594, 0.7314], ["Ga", 0.1495, 0.7559, 0.0697], ["O", 0.3599, 0.3298, 0.5191], ["N", 0.6481, 0.2131, 0.408], ["Ga", 0.3778, 0.4887, 0.5474], ["N", 0.0266, 0.1174, 0.412], ["Ga", 0.9512, 0.0059, 0.3087], ["O", 0.6683, 0.8579, 0.1819], ["Ga", 0.1492, 0.7711, 0.8085], ["Ga", 0.1492, 0.062, 0.0671], ["Ga", 0.989, 0.71, 0.3074], ["Ga", 0.2097, 0.5118, 0.0026], ["N", 0.2165, 0.4998, 0.5712], ["N", 0.4655, 0.5527, 0.6644], ["O", 0.5863, 0.8412, 0.6193], ["O", 0.5804, 0.1131, 0.9388], ["O", 0.5757, 0.377, 0.5398], ["Ga", 0.4811, 0.7272, 0.6512], ["N", 0.0517, 0.3532, 0.7912], ["Ga", 0.9887, 0.5621, 0.1041], ["O", 0.8371, 0.5608, 0.1117], ["Ga", 0.4902, 0.9506, 0.5365], ["Ga", 0.5457, 0.1308, 0.0867], ["Ga", 0.9734, 0.417, 0.9124]]}, "run_times": ["r²SCAN and HSE06 on the channel's crystal in our DFT code (8 atoms): 8 s on 16 vCPUs (Intel Xeon).", "melt, quench and vibrations of the glass with PET-MAD, 6 runs (129 atoms): 952 to 2,418 s each on 4 vCPUs (AMD EPYC, Intel Xeon).", "r²SCAN relaxation of the glass in our DFT code, 6 runs (129 atoms): 241 to 746 s each on 16 vCPUs (AMD EPYC, Intel Xeon).", "levels of the glass in our DFT code, once with HSE06 and twice with dielectric-dependent PBE0, 6 runs (129 atoms): 669 to 1,073 s each on 16 vCPUs (AMD EPYC, Intel Xeon).", "melt and quench of the insulator on the channel with PET-MAD, 10 runs (296 atoms): 931 to 2,031 s each on 16 vCPUs (AMD EPYC, Intel Xeon).", "r²SCAN relaxation of the stack in our DFT code, 10 runs (392 atoms): 174 to 614 s each on 16 vCPUs (AMD EPYC, Intel Xeon)."]}